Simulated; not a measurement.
{"formula": "Sr3Ni2As3", "space_group": "Cmcm", "property": "orbital make-up of the electronic states", "method": {"name": "r²SCAN, with Löwdin's projections of the states", "program": "our DFT code", "known_error": "In our tests on 61 crystals, our DFT code and VASP agreed within 0.05 eV on a centre and 1 point on a share nine times in ten, but another choice of orbitals often changes a share by 10 to 60% of itself, and typically moves a centre by 0.1 eV, or by 0.3 for an early metal's d and 0.7 for a metal's p."}, "notes": ["Our DFT code projects the states on free atoms' orbitals, made orthogonal by Löwdin's method, and our own script averages over energy, so counts and shares are approximate.", "A shell's centre is the mean energy of the middle 80% of its filled states, over all its element's atoms, and its marks are the means around their 10% and 90% points. Its count includes its share of the bonds, so a formally empty shell has one too.", "Energies are from the Fermi level, and states are counted down to −12 eV, or −17 for As 4s and As 4p. A shell may have gaps between its marks, so its centre is a mean and needn't be a level. Weight in a distant band can pull a mark far out, and the centre too.", "Densities of states are of both spins, and are converged to about 5%, except beside narrow peaks and in dips. Those at the Fermi level are averaged over about 0.1 eV, so beside a steep edge they take in its tail.", "The rest of the states lies in shells that aren't named, such as most elements' outer s, or in no orbital, as between the atoms. Most metals' empty p shells aren't projected on, so their neighbours' counts and shares take in part of that weight.", "The empty d shell of Sr is projected on for the shares, and not for the counts.", "The d shell of Sr is wide enough to take in part of the neighbours' states, so its weight at the Fermi level can be too high."], "values": {"filled_shells": {"Ni 3d": {"electrons_per_atom": 9.1, "centre_eV": -1.31, "lower_mark_eV": -2.8, "upper_mark_eV": -0.5}, "As 4s": {"electrons_per_atom": 1.7, "centre_eV": -10.79, "lower_mark_eV": -12.1, "upper_mark_eV": -8.2}, "As 4p": {"electrons_per_atom": 4.3, "centre_eV": -2.83, "lower_mark_eV": -4.6, "upper_mark_eV": -0.6}}, "states_at_the_fermi_level_per_eV_per_atom": 0.33, "mean_states_per_eV_per_atom_in_ranges_from_the_fermi_level": {"−1.5 to 0 eV": 1.49, "−0.3 to 0 eV": 0.84, "0 to 0.3 eV": 0.14, "0 to 1.5 eV": 0.33}, "shares_at_the_fermi_level_percent": {"Ni 3d": 51, "As 4p": 29, "Sr 4d": 14, "As 4s": 1, "the rest": 4}, "states_at_the_fermi_level_per_eV_per_atom_of_its_element": {"Sr 4d": 0.13, "Ni 3d": 0.68, "As 4s": 0.008, "As 4p": 0.26}}, "structure": {"cell": {"a": 4.16, "b": 11.265, "c": 15.718}, "sites": [["Sr", "4c", 0, 0.0494, 0.25], ["Sr", "8f", 0, 0.3524, 0.0919], ["Ni", "8f", 0, 0.3647, 0.6224], ["As", "4c", 0, 0.7557, 0.25], ["As", "8f", 0, 0.0816, 0.0593]], "relaxed_in": "r²SCAN", "starting_structure": "a calculated one from the Alexandria database"}, "ground_state": {"method": "r²SCAN", "program": "our DFT code", "energy_above_hull_meV_per_atom": 92, "magnetic_order": "none"}, "notes_on_the_results": {"notes": ["Within 1.5 eV of the Fermi level the density of states, per eV and atom and averaged over about 0.1 eV, is highest (3.34) at −1.30 eV. It stays above half of that from −1.48 to −1.07 eV. Within 1.5 eV of the Fermi level it is lowest (0.10) at +0.35 eV."]}, "run_times": {"this_property": ["Our DFT code, r²SCAN single point with density of states, 2 runs (16 atoms, 243 k-points, 1,445-point k-mesh for the density of states): 89 s to 2.0 min each on 16 vCPUs (Intel Xeon).", "Of these, the runs added for the analysis of the shells (methods run: r²SCAN) used 24 vCPU-minutes.", "Of these, the runs added for the analysis of the Fermi level (methods run: r²SCAN) used 33 vCPU-minutes.", "A calculation may also rest on runs that weren't added for it."]}}